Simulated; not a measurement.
{"formula": "Li3Tb2DyS6", "space_group": "C2/m", "property": "refractive index and optical absorption", "method": {"name": "r²SCAN by independent particles, moved to HSE06's gap, without excitons, local fields, phonons or spin–orbit coupling", "program": "our DFT code", "known_error": "We have no test with 4f electrons held in the core, and in our tests on 54 other crystals with direct gaps over 1.2 eV, it missed the refractive index measured below the gap by 3% on average."}, "notes": ["The 4f electrons of Tb and Dy are held in the core, so every transition from or to them is missing, and the real crystal can absorb light below these onsets.", "The onsets share the error of HSE06's gap. In our tests on six semiconductors with 4f electrons in the core, HSE06's gap was narrower than the measured one, mostly an edge of absorption, by 0.35 eV on average and by up to 0.6.", "Coordinates of k are in the reciprocal axes of the conventional cell.", "The remaining notes are on the crystal's structure and ground state.", "Tb and Dy are calculated as trivalent, with their 4f electrons held in the core, so those moments and levels are left out. Their PAW files are pslibrary's, regenerated with an added f projector that was set by agreement with VASP.", "The gap in r²SCAN is usually too narrow, but the 4f levels that are left out, above all Pr's and Tb's, can really lie inside a wide gap, and make the real one narrower still."], "structure": {"cell": {"a": 6.785, "b": 11.753, "c": 6.576, "beta": 110.11}, "sites": [["Li", "2a", 0, 0, 0], ["Li", "4g", 0, 0.3337, 0], ["Tb", "4h", 0, 0.1667, 0.5], ["Dy", "2d", 0, 0.5, 0.5], ["S", "4i", 0.2513, 0, 0.75], ["S", "8j", 0.2494, 0.334, 0.7502]], "relaxed_in": "r²SCAN", "starting_structure": "a calculated one from the Alexandria database"}, "values": {"refractive_index_at_long_wavelengths": 2.33, "electronic_permittivity": 5.43, "refractive_index_at_589_nm": 2.45, "refractive_index_at_589_nm_by_polarisation": {"perpendicular to the ab plane": 2.37, "along b": 2.49, "along a": 2.49}, "birefringence_at_long_wavelengths": 0.097, "birefringence_at_589_nm": 0.119, "abbe_number": 15, "onset_of_direct_absorption_at_1_per_μm_eV": 3.81, "onset_above_band_gap_eV": 1.0, "onset_of_direct_absorption_at_10_per_μm_eV": 3.88, "direct_absorption_at_589_nm_per_μm": 0, "efficiency_of_an_ideal_solar_cell_0.5_μm_thick_by_direct_absorption_percent": 0.2}, "ground_state": {"method": "r²SCAN", "program": "our DFT code", "energy_above_hull_meV_per_atom": 0, "magnetic_order_without_4f_moments": "none"}, "notes_on_the_results": {"notes": ["Every transition is moved up by 0.55 eV, which makes the least direct gap 3.34 eV, as in HSE06. The band gap in HSE06 is 2.81 eV, and without phonons nothing is absorbed between the two.", "The transition across r²SCAN's least direct gap, at the zone-boundary point k = (0.5, 0.5, −0.5), is forbidden or nearly so: its Kane energy 2|p|²/m is under 0.01 eV. The first transition at that point whose mean Kane energy is 1 eV or more lies 0.51 eV higher.", "Direct absorption that is under 1 per μm, but can still matter in a thick piece, begins at the least direct gap of 3.34 eV.", "The polarisations' onsets lie close together: their spread, from where one reaches 1 per μm to where all do, is 0.02 eV.", "Up to 10 eV, the mean ε₂, smoothed by 0.1 eV, has peaks of 9.5 at 4.6 eV and 10 at 7.0 eV.", "Sunlight (AM1.5G) offers 3.0 mA/cm² above the band gap of 2.81 eV, of which a film 500 nm thick on a mirror, with no reflection at its front, absorbs 0.1 by direct transitions. With only the radiative loss of a perfect absorber with that gap, a film's efficiency would be 0.2%. With so indirect a gap a real film also absorbs with a phonon's help, as silicon does, and could be far more efficient."]}, "run_times": {"this_property": ["Our DFT code, HSE06 single point with band energies (12 atoms, 36 k-points, bands at 3 k-points): 89 s on 16 vCPUs (Intel Xeon).", "Our DFT code, r²SCAN single point with independent-particle optics (12 atoms, 80 k-points, 102 bands, k·p interpolation between the k-points): 83 s on 4 vCPUs (Intel Xeon).", "Our DFT code, r²SCAN single point with independent-particle optics (12 atoms, 80 k-points, 1 k-point for the optics, 38 empty bands): 27 s on 4 vCPUs (Intel Xeon).", "Together these used 31 vCPU-minutes."]}}